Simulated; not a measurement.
{"formula": "Li2LaGdF8", "space_group": "I-4", "property": "refractive index and optical absorption", "method": {"name": "r²SCAN by independent particles, moved to HSE06's gap, without excitons, local fields, phonons or spin–orbit coupling", "program": "dft", "known_error": "We have no test on magnets, and in our tests on 54 other crystals with direct gaps over 1.2 eV, it missed the refractive index measured below the gap by 3% on average."}, "notes": ["In a magnet one shift for all transitions is crude, and those within an ion's own shell, which colour many such crystals, are missing. r²SCAN misplaces the f levels of La and Gd, so the transitions from or to them are unreliable.", "The onsets rest on HSE06's gap, which is too narrow in such halides, and leave out excitons, which lower a real edge and so take back part of that error. In our tests on five, that gap lay from 1.5 eV under the measured edge of absorption to 0.3 above it.", "The remaining notes are on the crystal's structure and ground state.", "The gap of a halide in r²SCAN is typically 25 to 35% too narrow, by our tests.", "r²SCAN can choose the wrong magnetic order, or give one to a crystal that really has none."], "caution": "The crystal's structure or ground state is in some doubt; see the notes after the results.", "values": {"refractive_index_at_long_wavelengths": 1.48, "electronic_permittivity": 2.18, "refractive_index_at_589_nm": 1.48, "refractive_index_at_589_nm_by_polarisation": {"across c": 1.48, "along c": 1.49}, "birefringence_at_long_wavelengths": 0.016, "birefringence_at_589_nm": 0.017, "abbe_number": 120, "onset_of_direct_absorption_at_1_per_μm_eV": 9.89, "onset_above_band_gap_eV": 0.01, "onset_of_direct_absorption_at_10_per_μm_eV": 10.59, "direct_absorption_at_589_nm_per_μm": 0, "efficiency_of_an_ideal_solar_cell_0.5_μm_thick_by_direct_absorption_percent": 0.0}, "structure": {"cell": {"a": 5.263, "c": 11.291}, "sites": [["Li", "2a", 0, 0, 0], ["Li", "2c", 0, 0.5, 0.25], ["La", "2b", 0, 0, 0.5], ["Gd", "2d", 0, 0.5, 0.75], ["F", "8g", 0.1469, 0.2758, 0.9166], ["F", "8g", 0.1635, 0.7764, 0.3258]], "relaxed_in": "r²SCAN", "starting_structure": "a calculated one from the Alexandria database"}, "ground_state": {"method": "r²SCAN", "program": "dft", "energy_above_hull_meV_per_atom": 25, "magnetic_order": "ferromagnetic", "kind_of_order_is_decided_in_this_method": false}, "notes_on_the_results": {"notes": ["Every transition is moved up by 3.00 eV, which makes the least direct gap 9.88 eV, as in HSE06. That is also its band gap.", "The transition across r²SCAN's least direct gap, at Γ, is weak: its Kane energy 2|p|²/m is 0.02 eV, as a mean over polarisations. Several states lie at each end, and the Kane energy is summed over those at one end. The first transition at that point whose mean Kane energy is 1 eV or more lies 1.57 eV higher.", "Up to 17 eV, the mean ε₂, smoothed by 0.1 eV, has peaks of 0.67 at 11.0 eV, 1.1 at 11.7 eV and 3.8 at 14.9 eV.", "The remaining notes are on the crystal's structure and ground state.", "The magnetic order is undecided, since the lowest states are too close to rank with confidence."]}, "run_times": {"this_property": ["HSE06 single point with band energies (12 atoms, 32 k-points, bands at 5 k-points, spin-polarised): 35 s on 16 vCPUs (Intel Xeon).", "r²SCAN single point with independent-particle optics (12 atoms, 256 k-points, 113 bands, k·p interpolation between the k-points, spin-polarised): 3.9 min on 4 vCPUs (Intel Xeon).", "r²SCAN single point with independent-particle optics (12 atoms, 256 k-points, 1 k-point for the optics, 51 empty bands, spin-polarised): 3.3 min on 4 vCPUs (Intel Xeon).", "Together these used 38 vCPU-minutes."]}}